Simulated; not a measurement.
{"formula": "Y3AuO6", "space_group": "P-1", "property": "Mössbauer parameters", "of": {"nucleus": "197Au"}, "method": {"name": "r²SCAN", "program": "dft", "known_error": "Those of linear gold(I) were 11 to 38% too small, and those of square-planar gold(III) up to 1.9 mm/s off, most of all where the measured one is near zero."}, "notes": ["Spin–orbit coupling is left out, which can move the gradients at and beside Au. In our tests it moved some heavy elements' by next to nothing, and Bi's in Bi₂Se₃ by over half.", "The remaining notes are on the crystal's structure and ground state.", "In our tests on compounds of Rh, Ir, Pd, Pt or Au with oxygen or a halogen, the gap in r²SCAN was typically 30 to 50% narrower than HSE06's, which may itself be too wide."], "structure": {"cell": {"a": 3.579, "b": 5.53, "c": 7.017, "alpha": 90.02, "beta": 102.73, "gamma": 91.22}, "sites": [["Y", "1a", 0, 0, 0], ["Y", "2i", 0.3888, 0.4694, 0.7357], ["Au", "1b", 0, 0, 0.5], ["O", "2i", 0.1274, 0.7985, 0.2879], ["O", "2i", 0.1641, 0.3135, 0.3931], ["O", "2i", 0.478, 0.7439, 0.9716]], "relaxed_in": "r²SCAN", "starting_structure": "a guess, made by putting other elements into another crystal's structure, and relaxing or resizing it with learned potentials"}, "values": {"sites": {"Au": {"isomer_shift_mm_per_s": null, "quadrupole_splitting_mm_per_s": 1.37, "Vzz_1e21_V_per_m2": 12.2, "asymmetry": 0.56, "Vzz_axis": "at 84° to its shortest bond (to O)"}}}, "ground_state": {"method": "r²SCAN", "program": "dft", "energy_above_hull_meV_per_atom": 0, "magnetic_order": "none"}, "notes_on_the_results": {"notes": ["The parameters are for atoms at rest. Velocities are for the γ ray of 77.3 keV. The splitting has the sign of eQVzz, for the ground level's tabulated quadrupole moment Q of +547 mb (Stone, IAEA, INDC(NDS)-0833, 2021).", "At Au the isomer shift comes out as +1.32 mm/s.", "By Löwdin's projections in the DFT code, Au's d orbitals hold 9.01 electrons, and dxy + dx²−y² − (dxz + dyz)/2 − dz² is −0.68, with z along the axis of Vzz. These counts move charge from anions to cations, so they compare only between sites with like neighbours, and to about 0.03 electron. A positive imbalance makes Vzz more positive, but uneven p orbitals, which aren't counted, often outweigh it.", "The isomer shift is against a source in Pt, from the density at the nucleus by a straight line that is fitted to the measured shifts of 12 sites. It misses those by nearly a fifth of their range, so the shift isn't given as a value."]}, "run_times": {"this_property": ["r²SCAN single point with electric field gradients (10 atoms, 330 k-points): 28 s on 4 vCPUs (Intel Xeon).", "r²SCAN single point (10 atoms, 330 k-points): 12 s on 16 vCPUs (AMD EPYC).", "Together these used 5.1 vCPU-minutes."]}}